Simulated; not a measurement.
{"formula": "MgTiPdIn", "space_group": "P4mm", "property": "a calculation that gave no result", "of": {"calculation": "magnetocrystalline anisotropy", "settings": {"functional": "r2SCAN", "self-consistent": false}}, "method": {"name": "magnetocrystalline anisotropy, for the crystal as relaxed in r²SCAN", "program": "dft"}, "notes": ["The remaining notes are on the crystal's structure and ground state.", "r²SCAN can give a metal moments that are too large, or that the real one lacks, and can choose the wrong order."], "caution": "The crystal's structure or ground state is in some doubt; see the notes after the results.", "structure": {"cell": {"a": 3.059, "c": 7.768}, "sites": [["Mg", "1a", 0, 0, 0], ["Ti", "1a", 0, 0, 0.429], ["Pd", "1b", 0.5, 0.5, 0.2167], ["In", "1b", 0.5, 0.5, 0.7004]], "relaxed_in": "r²SCAN", "starting_structure": "a calculated one from the Alexandria database"}, "ground_state": {"method": "r²SCAN", "program": "dft", "energy_above_hull_meV_per_atom": 66, "magnetic_order": "ferromagnetic", "kind_of_order_is_decided_in_this_method": false}, "notes_on_the_results": {"notes": ["The anisotropy is not settled, since the spins' response to spin–orbit coupling could not be solved.", "The remaining notes are on the crystal's structure and ground state.", "The magnetic order is undecided, since the lowest states are too close to rank with confidence."]}, "run_times": {"this_calculation": ["r²SCAN single point with force-theorem magnetic anisotropy, stopped by an error (4 atoms, 486 k-points, spin-polarised): 20 s on 16 vCPUs (AMD EPYC)."]}}